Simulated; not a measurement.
{"formula": "Fe4Zn5", "space_group": "I4/mmm", "property": "electric field gradients and quadrupole couplings", "method": {"name": "r²SCAN", "program": "dft", "known_error": "In our tests on 74 crystals, none a known magnet or with a U, 83 quadrupole couplings lay typically 10% from the measured ones, but small ones can be far off, and in four salts with nearly degenerate d orbitals Fe's Mössbauer splittings were mostly 1.6 to 3 times too large."}, "notes": ["The gradients are for atoms at rest. Vzz is the tensor's principal value of largest size. A coupling is the size of eQVzz/h, for the isotope's tabulated quadrupole moment Q (Stone, IAEA, INDC(NDS)-0833, 2021). A site's number counts its element's sites in the structure's order.", "The gradients are those of the magnetic state, whose order, uneven filling of the orbitals or slight distortion can give a site a gradient or an asymmetry that the structure's symmetry forbids. Where it makes a site's atoms differ, the largest is given. An NQR line leaves out the hyperfine field of that order, which would split it.", "The remaining notes are on the crystal's structure and ground state.", "r²SCAN puts the magnetic metals Cr, Fe and Co too low in energy beside many of their compounds, so one that has been made can seem unstable, most of all where that element is among its competing phases.", "r²SCAN can give a metal moments that are too large, or that the real one lacks, and can choose the wrong order."], "caution": "Some of these results are doubtful; see the notes after them.", "structure": {"cell": {"a": 8.429, "c": 3.249}, "sites": [["Fe", "8i", 0.3411, 0, 0], ["Zn", "2a", 0, 0, 0], ["Zn", "8h", 0.3314, 0.3314, 0]], "relaxed_in": "r²SCAN", "starting_structure": "a calculated one from the Open Quantum Materials Database"}, "values": {"sites": {"Fe": {"Vzz_1e21_V_per_m2": -2.57, "asymmetry": 0.62}, "Zn1": {"Vzz_1e21_V_per_m2": 3.5, "asymmetry": 0.0, "Vzz_axis": "along c", "isotope": "67Zn", "quadrupole_coupling_size_MHz": 10.3, "highest_NQR_line_MHz": 3.1}, "Zn2": {"Vzz_1e21_V_per_m2": -2.77, "asymmetry": 0.28, "Vzz_axis": "at right angles to c", "isotope": "67Zn", "quadrupole_coupling_size_MHz": 8.18, "highest_NQR_line_MHz": 2.42}}}, "ground_state": {"method": "r²SCAN", "program": "dft", "energy_above_hull_meV_per_atom": 13, "magnetic_order": "ferromagnetic"}, "notes_on_the_results": {"notes": ["At Fe, a coarser mesh of k-points may change the gradient by up to a quarter, or by 0.04 × 10²¹ V/m² where it is small."]}, "run_times": {"this_property": ["r²SCAN single point with electric field gradients, 2 runs (9 atoms, spin-polarised): 38 s (2,187 k-points) and 64 s (3,993 k-points) on 16 vCPUs (AMD EPYC)."]}}